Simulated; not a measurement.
{"formula": "Cs2Hg3ZnF12", "space_group": "R-3m", "property": "relaxed structure and formation energy", "method": {"name": "r²SCAN", "program": "dft", "known_error": "On oxides and halides in our tests, it missed measured formation enthalpies by 0.07 eV per atom and volumes by 1% on average. Its competing phases and elements may have used any of our builds. Put on one zero, their energies agreed within 0.13 meV per atom in nine of ten, but about one magnetic run in fifty ended in another state."}, "notes": ["A learned potential took the relaxation's first steps, and DFT finished it. No distortion of lower symmetry was looked for, except any that an order of spins or orbitals brings, so the crystal may be unstable against one.", "The values with spin–orbit coupling rest on a further run, with no atom moved and the spins started along c. All the others leave it out.", "The hull is built from a list of measured and predicted phases of these elements, in the same method. Most of those were relaxed by a learned potential and then loosely by DFT, which in a few left the potential's cell as it was.", "The states at the Fermi level are averaged over about 0.1 eV.", "A label such as F1 counts that element's sites, in the structure's order.", "The formation energy is relative to bcc Cs, solid Hg, hcp Zn and F₂ molecules.", "Our list of phases has no other structure of this formula, so none was compared.", "Without a U, r²SCAN can turn an insulating oxide or halide with moments into a metal.", "r²SCAN can give a metal moments that are too large, or that the real one lacks, and can choose the wrong order."], "caution": "Some of these results are doubtful; see the notes after them.", "structure": {"cell": {"a": 7.963, "c": 18.746}, "sites": [["Cs", "6c", 0, 0, 0.3571], ["Hg", "9d", 0.5, 0, 0.5], ["Zn", "3a", 0, 0, 0], ["F", "18h", 0.1194, 0.8806, 0.9429], ["F", "18h", 0.1327, 0.8673, 0.2069]], "relaxed_in": "r²SCAN", "before_relaxation": {"source": "a calculated one from the Alexandria database", "space_group": "R-3m", "cell": {"a": 8.088, "c": 19.125}, "sites": [["Cs", "6c", 0, 0, 0.3597], ["Hg", "9d", 0.5, 0, 0.5], ["Zn", "3a", 0, 0, 0], ["F", "18h", 0.1204, 0.8796, 0.9436], ["F", "18h", 0.1337, 0.8663, 0.2058]]}}, "values": {"formation_energy_eV_per_atom": -1.952, "energy_above_hull_meV_per_atom": 35, "cohesive_energy_eV_per_atom": 2.77, "band_gap_eV": 0.0, "states_at_fermi_level_per_eV_per_atom": 0.25, "unenhanced_sommerfeld_coefficient_mJ_per_K2_per_mol_of_atoms": 0.6, "density_g_per_cm3": 5.62, "volume_Å3_per_atom": 19.07, "magnetic_order": "antiferromagnetic", "kind_of_order_is_decided_in_this_method": false, "net_moment_μB_per_formula_unit": 0.0, "formation_energy_with_spin_orbit_eV_per_atom": -1.954, "band_gap_with_spin_orbit_eV": 0.0, "states_at_fermi_level_with_spin_orbit_per_eV_per_atom": 0.27, "dimensions_of_bonding": 3, "is_polar": false, "nearest_neighbours_Å": {"Zn–F": 1.96, "Hg–F": 2.15, "Cs–F": 3.32}, "neighbours": {"Cs": "9 F (3 at 3.32, 3 at 3.36 and 3 at 3.37 Å)", "Hg": "6 F (2 at 2.15 and 4 at 2.24 Å) [HgF₆ octahedron, angles 82 to 98°]", "Zn": "6 F at 1.96 Å [ZnF₆ octahedron, angles 87 to 93°]", "F1": "1 Zn at 1.96 Å, 1 Hg at 2.15 Å (Zn–F–Hg 141°) and 1 Cs at 3.32 Å", "F2": "2 Hg at 2.24 Å (126° apart) and 2 Cs at 3.36 and 3.37 Å"}, "shortest_distances_of_other_pairs_Å": {"Hg–Zn": 3.88, "Hg–Hg": 3.98}, "lowest_mixture_of_other_formulas": [{"formula": "CsHgF4", "space_group": "C2/c", "share_of_atoms": 0.5, "formation_energy_eV_per_atom": -1.927, "structure_is_from": "Alexandria"}, {"formula": "HgF2", "space_group": "Fm-3m", "share_of_atoms": 0.25, "formation_energy_eV_per_atom": -1.614, "structure_is_from": "the Materials Project"}, {"formula": "CsZn2F6", "space_group": "Fd-3m", "share_of_atoms": 0.25, "formation_energy_eV_per_atom": -2.483, "structure_is_by_analogy": true}], "energy_above_that_mixture_meV_per_atom": 35}, "notes_on_the_results": {"notes": ["Through its 6 F, Hg shares corners with 4 Hg (Hg–F–Hg 126°) and 2 Zn. Through its 6 F, Zn shares corners with 6 Hg. That count leaves out Cs.", "The magnetic order is undecided, since the lowest states are too close to rank with confidence.", "Its Fermi level lies about 0.3 eV below a gap of about 2.7 eV, with 4 holes between them for every 36 atoms."]}, "run_times": {"relaxation_and_ground_state": ["The learned potential PET-MAD, first guess at the structure, which DFT may not use (18 atoms): 15 s on 4 vCPUs (AMD EPYC).", "r²SCAN single point, 3 runs (18 atoms): from 12 s (4×4×4 k-mesh, light settings) to 22 s (3×3×3 k-mesh, spin-polarised) on 4 vCPUs (Intel Xeon), summing to 53 s.", "r²SCAN single point, 8 runs (spin-polarised): from 14 s (18 atoms, 4×4×4 k-mesh, light settings) to 36 s (36 atoms, 200 k-points) on 16 vCPUs (Intel Xeon), summing to 3.5 min.", "r²SCAN relaxation, 2 runs (spin-polarised): 22 s (18 atoms, 5×5×5 k-mesh, 5 steps) and 1.9 min (36 atoms, 200 k-points, 4 steps) on 16 vCPUs (Intel Xeon).", "r²SCAN single point with band energies (36 atoms, 200 k-points, bands at 56 k-points, spin-polarised): 99 s on 16 vCPUs (Intel Xeon).", "r²SCAN single point with density of states (36 atoms, 32 k-points, 256-point k-mesh for the density of states, spin-polarised): 55 s on 16 vCPUs (Intel Xeon).", "r²SCAN+SOC single point with density of states (36 atoms, 32 k-points, 256-point k-mesh for the density of states): 54 s on 16 vCPUs (AMD EPYC).", "Together these used 2.5 vCPU-hours."]}}